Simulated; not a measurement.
{"formula": "Co4Ni", "space_group": "Immm", "property": "plasma frequency and Fermi velocity", "method": {"name": "r²SCAN", "program": "The DFT code and BoltzTraP2 26.3.1", "known_error": "In our tests on 28 metals, its plasma frequencies missed the measured ones by 13% in the median and were mostly too high, most of all in the magnets Fe and FeSn, at 1.7 and 2.6 times the measured."}, "notes": ["BoltzTraP2 interpolated the bands from 1610 irreducible k-points. The sums over the Fermi surface are at 300 K, without spin–orbit coupling. The plasma frequency is Drude's, unscreened. All electrons are taken to have one mean free path λ, which isn't calculated. Correlations that make electrons heavier are left out.", "These are the figures of the magnetic order that is given, and can change much with that order.", "The remaining notes are on the crystal's structure and ground state.", "r²SCAN puts the magnetic metals Cr, Fe and Co too low in energy beside many of their compounds, so one that has been made can seem unstable, most of all where that element is among its competing phases.", "r²SCAN can give a metal moments that are too large, or that the real one lacks, and can choose the wrong order."], "values": {"plasma_frequency_eV": 7.25, "rms_fermi_velocity_1e5_m_per_s": 4.98, "resistivity_times_mean_free_path_1e-16_ohm_m2": 6.5, "lowest_plasma_frequency_eV": 7.02, "highest_plasma_frequency_eV": 7.61, "resistivity_times_mean_free_path_along_best_axis_1e-16_ohm_m2": 5.91, "resistivity_times_mean_free_path_along_worst_axis_1e-16_ohm_m2": 7.35, "spin_polarisation_of_current_percent": 55}, "structure": {"cell": {"a": 2.469, "b": 3.503, "c": 12.396}, "sites": [["Co", "4i", 0, 0, 0.1997], ["Co", "4i", 0, 0, 0.3988], ["Ni", "2a", 0, 0, 0]], "relaxed_in": "r²SCAN", "starting_structure": "a calculated one from the Alexandria database"}, "ground_state": {"method": "r²SCAN", "program": "dft", "energy_above_hull_meV_per_atom": 28, "magnetic_order": "ferromagnetic"}, "notes_on_the_results": {"notes": ["The plasma frequency is 7.61 eV along a, 7.10 along b and 7.02 along c, with a root mean square of 7.25.", "The resistivity times λ is 5.91 × 10⁻¹⁶ Ω m² along a, 6.39 along b and 7.35 along c, with a harmonic mean of 6.50.", "The mean plasma frequency is 6.38 eV for the majority spin and 3.44 eV for the minority spin, which add in squares. In these sums the two spins have 0.13 and 0.74 states per eV and atom, with root-mean-square velocities of 11.4 and 2.56 × 10⁵ m/s. With one relaxation time, the current's spin polarisation is 55%, in favour of the majority spin."]}, "run_times": {"this_property": ["r²SCAN single point with band energies, 7 runs (5 atoms, 1,620 k-points, spin-polarised): from 15 s (bands at 268 k-points) to 19 s (bands at 536 k-points) on 16 vCPUs (AMD EPYC), summing to 1.9 min.", "BoltzTraP2, band interpolation and Boltzmann transport, 3 runs (5 atoms, 16 bands): from 39 s (591 irreducible k-points) to 47 s (1,610 irreducible k-points) on 4 vCPUs (AMD EPYC), summing to 2.2 min.", "Together these used 40 vCPU-minutes."]}}